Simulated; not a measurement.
{"formula": "OsSi4As4", "space_group": "P1", "property": "refractive index and optical absorption", "method": {"name": "r²SCAN by independent particles, moved to HSE06's gap, without excitons, local fields, phonons or spin–orbit coupling", "program": "dft", "known_error": "In our tests on 54 crystals with direct gaps over 1.2 eV, it missed the refractive index measured below the gap by 3% on average, while Abbe numbers were about a quarter too high, and absorption near the edge was often only half the measured."}, "notes": ["If p, d or f levels of Os form a band edge, spin–orbit coupling mixes them, which can brighten a weak or forbidden transition, though not one that parity forbids, and can shrink the spread between polarisations.", "The onsets share the error of HSE06's gap. In our tests on 13 compounds of Ru, Rh or Os without moments, to which it gave under 2.3 eV, HSE06's gap was always wider than the measured one, by 0.35 eV on average.", "Coordinates of k are in the reciprocal axes of the conventional cell.", "The remaining notes are on the crystal's structure and ground state.", "The gap in r²SCAN is typically 20 to 30% too narrow, by our tests.", "With spin–orbit coupling a gap in r²SCAN is usually too narrow, so it needn't be nearer the real one than the gap without."], "caution": "Some of these results are doubtful; see the notes after them.", "values": {"refractive_index_at_long_wavelengths": 3.6, "electronic_permittivity": 13.0, "refractive_index_at_589_nm": 4.12, "refractive_index_at_589_nm_by_polarisation": {"at 24° from c": 4.02, "at 20° from b": 4.11, "at 39° from a": 4.23}, "birefringence_at_long_wavelengths": 0.127, "birefringence_at_589_nm": 0.215, "abbe_number": null, "onset_of_direct_absorption_at_1_per_μm_eV": 2.4, "onset_above_band_gap_eV": 0.4, "onset_of_direct_absorption_at_10_per_μm_eV": 2.73, "direct_absorption_at_589_nm_per_μm": 0, "efficiency_of_an_ideal_solar_cell_0.5_μm_thick_by_direct_absorption_percent": 12.1}, "structure": {"cell": {"a": 5.151, "b": 5.87, "c": 6.417, "alpha": 85.43, "beta": 68.35, "gamma": 70.55}, "sites": [["Os", "1a", 0, 0, 0], ["Si", "1a", 0.2392, 0.3604, 0.4368], ["Si", "1a", 0.3508, 0.6162, 0.8889], ["Si", "1a", 0.6836, 0.7941, 0.2245], ["Si", "1a", 0.8517, 0.9835, 0.7005], ["As", "1a", 0.1651, 0.0277, 0.3237], ["As", "1a", 0.3441, 0.2405, 0.7655], ["As", "1a", 0.6269, 0.4272, 0.1253], ["As", "1a", 0.7666, 0.6578, 0.5692]], "relaxed_in": "r²SCAN", "starting_structure": "a calculated one from the Alexandria database"}, "ground_state": {"method": "r²SCAN", "program": "dft", "energy_above_hull_meV_per_atom": 36, "magnetic_order": "none"}, "notes_on_the_results": {"notes": ["Every transition is moved up by 0.49 eV, which makes the least direct gap 2.29 eV, as in HSE06. The band gap in HSE06 is 2.00 eV, and without phonons nothing is absorbed between the two.", "The transition across r²SCAN's least direct gap, at a point near k = (−0.27, 0.01, 0.01), is weak: its Kane energy 2|p|²/m is 0.91 eV, as a mean over polarisations. The first transition at that point whose mean Kane energy is 1 eV or more lies 0.62 eV higher.", "Some polarisation reaches 1 per μm at 2.31 eV, and at 2.48 eV all of them do, a spread of 0.17 eV. The first polarisation lies at 32° from a and the last at 22° from c, 77° apart.", "Up to 9 eV, the mean ε₂, smoothed by 0.1 eV, has a peak of 25 at 4.3 eV.", "The mean index rises by 0.6503 from 656 to 486 nm, for an Abbe number of 4.8, which doesn't count, since the crystal absorbs at or near those wavelengths.", "Sunlight (AM1.5G) offers 14.6 mA/cm² above the band gap of 2.00 eV, of which a film 500 nm thick on a mirror, with no reflection at its front, absorbs 7.8 by direct transitions. With only the radiative loss of a perfect absorber with that gap, a film's efficiency would be 12.1%.", "Spin–orbit coupling, which is left out, narrows the least direct gap by 0.09 eV, and may move the onsets by as much."]}, "run_times": {"this_property": ["HSE06 single point with band energies (9 atoms, 75 k-points, bands at 13 k-points): 44 s on 16 vCPUs (Intel Xeon).", "r²SCAN single point with independent-particle optics (9 atoms, 120 k-points, 60-point k-mesh for the optics, 85 bands, k·p interpolation between the k-points): 66 s on 4 vCPUs (Intel Xeon).", "r²SCAN single point with independent-particle optics (9 atoms, 120 k-points, 1 k-point for the optics, 20 empty bands): 43 s on 4 vCPUs (Intel Xeon).", "Together these used 19 vCPU-minutes."]}}